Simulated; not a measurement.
{"formula": "Sc3Mg2Cu", "space_group": "P4/mmm", "property": "plasma frequency and Fermi velocity", "method": {"name": "r²SCAN", "program": "The DFT code and BoltzTraP2 26.3.1", "known_error": "In our tests on 28 metals, its plasma frequencies missed the measured ones by 13% in the median and were mostly too high, most of all in the magnets Fe and FeSn, at 1.7 and 2.6 times the measured."}, "notes": ["BoltzTraP2 interpolated the bands from 1012 irreducible k-points. The sums over the Fermi surface are at 300 K, without spin–orbit coupling. The plasma frequency is Drude's, unscreened. All electrons are taken to have one mean free path λ, which isn't calculated. Correlations that make electrons heavier are left out."], "structure": {"cell": {"a": 3.25, "c": 12.134}, "sites": [["Sc", "1a", 0, 0, 0], ["Sc", "2g", 0, 0, 0.3709], ["Mg", "2h", 0.5, 0.5, 0.1829], ["Cu", "1d", 0.5, 0.5, 0.5]], "relaxed_in": "r²SCAN", "starting_structure": "a calculated one from the Alexandria database"}, "values": {"plasma_frequency_eV": 3.82, "rms_fermi_velocity_1e5_m_per_s": 4.45, "resistivity_times_mean_free_path_1e-16_ohm_m2": 15.5, "lowest_plasma_frequency_eV": 3.26, "highest_plasma_frequency_eV": 4.07, "resistivity_times_mean_free_path_along_best_axis_1e-16_ohm_m2": 14.2, "resistivity_times_mean_free_path_along_worst_axis_1e-16_ohm_m2": 18.7}, "ground_state": {"method": "r²SCAN", "program": "dft", "energy_above_hull_meV_per_atom": 14, "magnetic_order": "none"}, "notes_on_the_results": {"notes": ["The plasma frequency is 4.07 eV in the ab plane and 3.26 along c, with a root mean square of 3.82. On their own k-mesh, these sums have 0.60 states per eV and atom at the Fermi level.", "The resistivity times λ is 14.2 × 10⁻¹⁶ Ω m² in the ab plane and 18.7 along c, with a harmonic mean of 15.5."]}, "run_times": {"this_property": ["r²SCAN single point with band energies, 2 runs (6 atoms, 324 k-points): 10 s (bands at 72 k-points) and 13 s (bands at 164 k-points) on 4 vCPUs (AMD EPYC).", "r²SCAN single point with band energies, 5 runs (6 atoms, 324 k-points): from 8 s (bands at 396 k-points) to 16 s (bands at 1,012 k-points) on 16 vCPUs (AMD EPYC), summing to 51 s.", "BoltzTraP2, band interpolation and Boltzmann transport, 4 runs (6 atoms, 6 bands): from 5 s (72 irreducible k-points) to 10 s (1,012 irreducible k-points) on 4 vCPUs (AMD EPYC), summing to 29 s.", "Together these used 17 vCPU-minutes."]}}